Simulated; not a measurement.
{"material": "amorphous Ga₀.₆Si₀.₄O₁.₇ on 4H-SiC", "family": "amorphous insulators on GaN and silicon carbide", "design": {"channel": "4H-SiC", "host": "Ga", "guest": "Si", "share": 0.4, "nitrogen": 0}, "what": "one periodic stack of amorphous Ga₀.₆Si₀.₄O₁.₇ and 4H-SiC(0001), with two interfaces", "formula": "Ga24C120H24O80Si136", "method": "Quenched from the melt with the learned potential PET-MAD, and partly relaxed in r²SCAN with the channel's inner planes held. The barriers use this stack's line-up, HSE06 edges for the channel, and dielectric-dependent PBE0 edges for the vibrating glass. The channel is two mirrored halves, whose backs are capped with hydrogen and face each other across a gap.", "check_against_measurements": {"summary": "Barriers for holes were compared with 18 photoemission values from three groups, mostly of simple oxides on GaN. A change of insulator within one group's values was 0.63 eV off, against 1.03 eV for predicting no change, but among the metal oxides alone it was hardly better than predicting no change. Barriers for electrons failed the same check (1.6 eV off, no better than no change), and oxynitrides, the interface's own dipole and the other properties are unchecked.", "properties": {"barrier for holes": {"bar": "missed, with an error in a change of 0.63 eV, where 0.5 was allowed and predicting no change gives 1.03", "least_change_taken_as_resolved": "0.65 eV"}}, "failed": {"barrier for electrons": "an error in a change of 1.63 eV, against a bar of 0.50 and 1.60 for predicting no change"}}, "known_limit": "Against 12 measured cases on GaN and SiC, ten of this method's conduction edges were within about 0.8 eV, as often high as low. MgO's was about 3 eV too low, and that of an oxide of Al and Ti 1.5 eV too high. So a change in the barrier for electrons between insulators was no better than predicting none.", "caveats": ["By our own rule, a cell is partly crystallised if its cations' strongest Bragg peak is over half a perfect crystal's. Glassy ones have 0.15 to 0.4 of it, and some lie between.", "The hybrid's gaps of these glasses can miss those of real films by about 2 eV either way. Silica's is 9.9 eV against a measured 8.9 (Afanas'ev and Stesmans, 2000), and MgO's barriers on GaN are 2.3 eV for holes and 0.1 for electrons, against a measured 1.2 and 2.8 (Supardan and colleagues, 2019)."], "quench_ps": 13.8, "partly_crystallised": false, "strongest_bragg_peak_of_the_cations": 0.38, "barriers_ev": {"electrons": -0.871, "holes": 4.121}, "r2scan_gap_at_one_k_point_ev": 1.643, "largest_force_left_ev_angstrom": 0.096, "structure_from_learned_potential": {"lattice_angstrom": [[9.228, 5.328, 0.0], [-9.228, 5.328, 0.0], [0.0, 0.0, 46.885]], "sites_fractional": [["Si", 0.0011, 0.5037, 0.5827], ["Si", 0.1671, 0.8392, 0.5843], ["Si", 0.9992, 0.004, 0.5845], ["Si", 0.1666, 0.3371, 0.5835], ["Si", 0.3349, 0.6719, 0.586], ["Si", 0.3354, 0.1692, 0.5851], ["Si", 0.5012, 0.5027, 0.5845], ["Si", 0.6643, 0.8345, 0.5844], ["Si", 0.4999, 0.0032, 0.585], ["Si", 0.6664, 0.3377, 0.5862], ["Si", 0.8336, 0.6712, 0.5837], ["Si", 0.8365, 0.1732, 0.5846], ["C", 0.1685, 0.672, 0.5715], ["C", 0.3343, 0.0035, 0.5711], ["C", 0.1685, 0.1699, 0.5716], ["C", 0.3349, 0.5044, 0.5718], ["C", 0.5001, 0.837, 0.5711], ["C", 0.5, 0.3359, 0.5713], ["C", 0.6664, 0.6691, 0.5708], ["C", 0.8317, 0.0032, 0.5716], ["C", 0.6675, 0.1708, 0.5722], ["C", 0.8327, 0.5032, 0.5714], ["C", 0.0, 0.8365, 0.5706], ["C", 0.0008, 0.3365, 0.5693], ["Si", 0.1674, 0.6678, 0.5311], ["Si", 0.3335, 0.0006, 0.5309], ["Si", 0.1672, 0.1671, 0.5311], ["Si", 0.3337, 0.501, 0.5312], ["Si", 0.4998, 0.8339, 0.531], ["Si", 0.4999, 0.3336, 0.5311], ["Si", 0.6665, 0.667, 0.5307], ["Si", 0.8328, 0.0006, 0.5311], ["Si", 0.6668, 0.1674, 0.5315], ["Si", 0.8328, 0.5002, 0.531], ["Si", 1.0, 0.8337, 0.5307], ["Si", 0.9999, 0.3335, 0.5301], ["C", 0.1667, 0.5, 0.5175], ["C", 0.3333, 0.8333, 0.5175], ["C", 0.1667, 1.0, 0.5175], ["C", 0.3333, 0.3333, 0.5175], ["C", 0.5, 0.6667, 0.5175], ["C", 0.5, 0.1667, 0.5175], ["C", 0.6667, 0.5, 0.5175], ["C", 0.8333, 0.8333, 0.5175], ["C", 0.6667, 1.0, 0.5175], ["C", 0.8333, 0.3333, 0.5175], ["C", 0.0, 0.6667, 0.5175], ["C", 0.0, 0.1667, 0.5175], ["Si", 0.1667, 0.5, 0.4771], ["Si", 0.3333, 0.8333, 0.4771], ["Si", 0.1667, 1.0, 0.4771], ["Si", 0.3333, 0.3333, 0.4771], ["Si", 0.5, 0.6667, 0.4771], ["Si", 0.5, 0.1667, 0.4771], ["Si", 0.6667, 0.5, 0.4771], ["Si", 0.8333, 0.8333, 0.4771], ["Si", 0.6667, 1.0, 0.4771], ["Si", 0.8333, 0.3333, 0.4771], ["Si", 0.0, 0.6667, 0.4771], ["Si", 0.0, 0.1667, 0.4771], ["C", 0.1667, 0.6667, 0.4636], ["C", 0.3333, 0.0, 0.4636], ["C", 0.1667, 0.1667, 0.4636], ["C", 0.3333, 0.5, 0.4636], ["C", 0.5, 0.8333, 0.4636], ["C", 0.5, 0.3333, 0.4636], ["C", 0.6667, 0.6667, 0.4636], ["C", 0.8333, 0.0, 0.4636], ["C", 0.6667, 0.1667, 0.4636], ["C", 0.8333, 0.5, 0.4636], ["C", 0.0, 0.8333, 0.4636], ["C", 0.0, 0.3333, 0.4636], ["Si", 0.1667, 0.6667, 0.4234], ["Si", 0.3333, 0.0, 0.4234], ["Si", 0.1667, 0.1667, 0.4234], ["Si", 0.3333, 0.5, 0.4234], ["Si", 0.5, 0.8333, 0.4234], ["Si", 0.5, 0.3333, 0.4234], ["Si", 0.6667, 0.6667, 0.4234], ["Si", 0.8333, 0.0, 0.4234], ["Si", 0.6667, 0.1667, 0.4234], ["Si", 0.8333, 0.5, 0.4234], ["Si", 0.0, 0.8333, 0.4234], ["Si", 0.0, 0.3333, 0.4234], ["C", 1.0, 0.5, 0.4101], ["C", 0.1667, 0.8333, 0.4101], ["C", 0.0, 0.0, 0.4101], ["C", 0.1667, 0.3333, 0.4101], ["C", 0.3333, 0.6667, 0.4101], ["C", 0.3333, 0.1667, 0.4101], ["C", 0.5, 0.5, 0.4101], ["C", 0.6667, 0.8333, 0.4101], ["C", 0.5, 1.0, 0.4101], ["C", 0.6667, 0.3333, 0.4101], ["C", 0.8333, 0.6667, 0.4101], ["C", 0.8333, 0.1667, 0.4101], ["Si", 1.0, 0.5, 0.3697], ["Si", 0.1667, 0.8333, 0.3697], ["Si", 0.0, 0.0, 0.3697], ["Si", 0.1667, 0.3333, 0.3697], ["Si", 0.3333, 0.6667, 0.3697], ["Si", 0.3333, 0.1667, 0.3697], ["Si", 0.5, 0.5, 0.3697], ["Si", 0.6667, 0.8333, 0.3697], ["Si", 0.5, 1.0, 0.3697], ["Si", 0.6667, 0.3333, 0.3697], ["Si", 0.8333, 0.6667, 0.3697], ["Si", 0.8333, 0.1667, 0.3697], ["C", 0.1667, 0.6667, 0.3562], ["C", 0.3333, 0.0, 0.3562], ["C", 0.1667, 0.1667, 0.3562], ["C", 0.3333, 0.5, 0.3562], ["C", 0.5, 0.8333, 0.3562], ["C", 0.5, 0.3333, 0.3562], ["C", 0.6667, 0.6667, 0.3562], ["C", 0.8333, 0.0, 0.3562], ["C", 0.6667, 0.1667, 0.3562], ["C", 0.8333, 0.5, 0.3562], ["C", 0.0, 0.8333, 0.3562], ["C", 0.0, 0.3333, 0.3562], ["H", 0.1667, 0.6667, 0.3334], ["H", 0.3333, 0.0, 0.3334], ["H", 0.1667, 0.1667, 0.3334], ["H", 0.3333, 0.5, 0.3334], ["H", 0.5, 0.8333, 0.3334], ["H", 0.5, 0.3333, 0.3334], ["H", 0.6667, 0.6667, 0.3334], ["H", 0.8333, 0.0, 0.3334], ["H", 0.6667, 0.1667, 0.3334], ["H", 0.8333, 0.5, 0.3334], ["H", 0.0, 0.8333, 0.3334], ["H", 0.0, 0.3333, 0.3334], ["Si", 0.0007, 0.5035, 0.0005], ["Si", 0.1644, 0.8329, 1.0], ["Si", 0.9978, 0.0056, 0.9983], ["Si", 0.1723, 0.3378, 0.9994], ["Si", 0.3304, 0.6661, 0.0002], ["Si", 0.334, 0.1692, 0.0005], ["Si", 0.501, 0.5014, 0.0003], ["Si", 0.6665, 0.8311, 0.0], ["Si", 0.501, 0.0037, 0.9979], ["Si", 0.6699, 0.3372, 0.0003], ["Si", 0.8344, 0.6679, 0.0008], ["Si", 0.8319, 0.1667, 0.9996], ["C", 0.1664, 0.6688, 0.0144], ["C", 0.333, 0.0007, 0.0123], ["C", 0.1663, 0.1676, 0.0128], ["C", 0.3351, 0.5026, 0.0141], ["C", 0.5004, 0.8358, 0.012], ["C", 0.5004, 0.3341, 0.0139], ["C", 0.6676, 0.6669, 0.0136], ["C", 0.8319, 0.0004, 0.0132], ["C", 0.6671, 0.1676, 0.0131], ["C", 0.8342, 0.5019, 0.0144], ["C", 0.9999, 0.8391, 0.013], ["C", 0.0013, 0.3347, 0.0121], ["Si", 0.1665, 0.667, 0.0539], ["Si", 0.3334, 1.0, 0.0532], ["Si", 0.1665, 0.1665, 0.0534], ["Si", 0.3334, 0.5003, 0.0538], ["Si", 0.5002, 0.8342, 0.053], ["Si", 0.5, 0.3334, 0.0538], ["Si", 0.6668, 0.6665, 0.0537], ["Si", 0.8331, 0.9999, 0.0535], ["Si", 0.6666, 0.1665, 0.0533], ["Si", 0.8334, 0.5002, 0.054], ["Si", 0.0001, 0.835, 0.0534], ["Si", 0.0003, 0.3337, 0.0531], ["C", 0.1667, 0.5, 0.067], ["C", 0.3333, 0.8333, 0.067], ["C", 0.1667, 1.0, 0.067], ["C", 0.3333, 0.3333, 0.067], ["C", 0.5, 0.6667, 0.067], ["C", 0.5, 0.1667, 0.067], ["C", 0.6667, 0.5, 0.067], ["C", 0.8333, 0.8333, 0.067], ["C", 0.6667, 1.0, 0.067], ["C", 0.8333, 0.3333, 0.067], ["C", 0.0, 0.6667, 0.067], ["C", 0.0, 0.1667, 0.067], ["Si", 0.1667, 0.5, 0.1074], ["Si", 0.3333, 0.8333, 0.1074], ["Si", 0.1667, 1.0, 0.1074], ["Si", 0.3333, 0.3333, 0.1074], ["Si", 0.5, 0.6667, 0.1074], ["Si", 0.5, 0.1667, 0.1074], ["Si", 0.6667, 0.5, 0.1074], ["Si", 0.8333, 0.8333, 0.1074], ["Si", 0.6667, 1.0, 0.1074], ["Si", 0.8333, 0.3333, 0.1074], ["Si", 0.0, 0.6667, 0.1074], ["Si", 0.0, 0.1667, 0.1074], ["C", 0.1667, 0.6667, 0.1209], ["C", 0.3333, 0.0, 0.1209], ["C", 0.1667, 0.1667, 0.1209], ["C", 0.3333, 0.5, 0.1209], ["C", 0.5, 0.8333, 0.1209], ["C", 0.5, 0.3333, 0.1209], ["C", 0.6667, 0.6667, 0.1209], ["C", 0.8333, 0.0, 0.1209], ["C", 0.6667, 0.1667, 0.1209], ["C", 0.8333, 0.5, 0.1209], ["C", 0.0, 0.8333, 0.1209], ["C", 0.0, 0.3333, 0.1209], ["Si", 0.1667, 0.6667, 0.1611], ["Si", 0.3333, 0.0, 0.1611], ["Si", 0.1667, 0.1667, 0.1611], ["Si", 0.3333, 0.5, 0.1611], ["Si", 0.5, 0.8333, 0.1611], ["Si", 0.5, 0.3333, 0.1611], ["Si", 0.6667, 0.6667, 0.1611], ["Si", 0.8333, 0.0, 0.1611], ["Si", 0.6667, 0.1667, 0.1611], ["Si", 0.8333, 0.5, 0.1611], ["Si", 0.0, 0.8333, 0.1611], ["Si", 0.0, 0.3333, 0.1611], ["C", 1.0, 0.5, 0.1744], ["C", 0.1667, 0.8333, 0.1744], ["C", 0.0, 0.0, 0.1744], ["C", 0.1667, 0.3333, 0.1744], ["C", 0.3333, 0.6667, 0.1744], ["C", 0.3333, 0.1667, 0.1744], ["C", 0.5, 0.5, 0.1744], ["C", 0.6667, 0.8333, 0.1744], ["C", 0.5, 1.0, 0.1744], ["C", 0.6667, 0.3333, 0.1744], ["C", 0.8333, 0.6667, 0.1744], ["C", 0.8333, 0.1667, 0.1744], ["Si", 1.0, 0.5, 0.2148], ["Si", 0.1667, 0.8333, 0.2148], ["Si", 0.0, 0.0, 0.2148], ["Si", 0.1667, 0.3333, 0.2148], ["Si", 0.3333, 0.6667, 0.2148], ["Si", 0.3333, 0.1667, 0.2148], ["Si", 0.5, 0.5, 0.2148], ["Si", 0.6667, 0.8333, 0.2148], ["Si", 0.5, 1.0, 0.2148], ["Si", 0.6667, 0.3333, 0.2148], ["Si", 0.8333, 0.6667, 0.2148], ["Si", 0.8333, 0.1667, 0.2148], ["C", 0.1667, 0.6667, 0.2283], ["C", 0.3333, 0.0, 0.2283], ["C", 0.1667, 0.1667, 0.2283], ["C", 0.3333, 0.5, 0.2283], ["C", 0.5, 0.8333, 0.2283], ["C", 0.5, 0.3333, 0.2283], ["C", 0.6667, 0.6667, 0.2283], ["C", 0.8333, 0.0, 0.2283], ["C", 0.6667, 0.1667, 0.2283], ["C", 0.8333, 0.5, 0.2283], ["C", 0.0, 0.8333, 0.2283], ["C", 0.0, 0.3333, 0.2283], ["H", 0.1667, 0.6667, 0.2511], ["H", 0.3333, 0.0, 0.2511], ["H", 0.1667, 0.1667, 0.2511], ["H", 0.3333, 0.5, 0.2511], ["H", 0.5, 0.8333, 0.2511], ["H", 0.5, 0.3333, 0.2511], ["H", 0.6667, 0.6667, 0.2511], ["H", 0.8333, 0.0, 0.2511], ["H", 0.6667, 0.1667, 0.2511], ["H", 0.8333, 0.5, 0.2511], ["H", 0.0, 0.8333, 0.2511], ["H", 0.0, 0.3333, 0.2511], ["O", 0.1627, 0.8559, 0.6194], ["Si", 0.8906, 0.1494, 0.7167], ["O", 0.9193, 0.1598, 0.8648], ["O", 0.985, 0.659, 0.9195], ["O", 0.9274, 0.7966, 0.7181], ["O", 0.555, 0.3793, 0.7753], ["O", 0.6249, 0.0354, 0.8783], ["O", 0.101, 0.6077, 0.6974], ["O", 0.4398, 0.2252, 0.671], ["O", 0.5321, 0.8223, 0.8109], ["O", 0.4623, 0.9845, 0.7787], ["O", 0.7139, 0.6947, 0.9157], ["O", 0.0762, 0.5152, 0.7733], ["Ga", 0.3579, 0.5118, 0.8783], ["O", 0.2937, 0.5595, 0.8093], ["Si", 0.9143, 0.1002, 0.9429], ["O", 0.6446, 0.2894, 0.8605], ["O", 0.863, 0.2018, 0.6193], ["Ga", 0.3087, 0.0189, 0.646], ["O", 0.5662, 0.8155, 0.6711], ["O", 0.3501, 0.4488, 0.916], ["Si", 0.381, 0.7117, 0.827], ["O", 0.1565, 0.8006, 0.8726], ["O", 0.6624, 0.3445, 0.6206], ["Ga", 0.5331, 0.3666, 0.6425], ["Si", 0.6462, 0.3593, 0.7501], ["Ga", 0.6727, 0.6889, 0.6418], ["O", 0.7807, 0.5649, 0.8748], ["O", 0.8334, 0.6862, 0.6192], ["O", 0.3982, 0.0386, 0.8551], ["O", 0.8829, 0.4904, 0.8143], ["Ga", 0.088, 0.6362, 0.8923], ["Ga", 0.0452, 0.3397, 0.8903], ["O", 0.3504, 0.1731, 0.6204], ["Ga", 0.7295, 0.6528, 0.7018], ["O", 0.7286, 0.0202, 0.7122], ["O", 0.1919, 0.3488, 0.864], ["Si", 0.5961, 0.8521, 0.7046], ["O", 0.9801, 0.1728, 0.7479], ["Ga", 0.9943, 0.8492, 0.6372], ["O", 0.3459, 0.1812, 0.9645], ["Si", 0.5869, 0.9835, 0.7979], ["O", 0.6716, 0.3367, 0.9658], ["Ga", 0.92, 0.1283, 0.7853], ["O", 0.2731, 0.2029, 0.8042], ["O", 0.0241, 0.3756, 0.6633], ["Si", 0.0647, 0.4415, 0.6947], ["Ga", 0.3501, 0.3448, 0.947], ["O", 0.1534, 0.9383, 0.8264], ["Si", 0.1398, 0.0366, 0.8023], ["O", 0.192, 0.5476, 0.9037], ["Ga", 0.0643, 0.2157, 0.8388], ["O", 0.3147, 0.6639, 0.9663], ["O", 0.9863, 0.0248, 0.9628], ["Ga", 0.3333, 0.6023, 0.9327], ["O", 0.3502, 0.8905, 0.6663], ["O", 0.3406, 0.6812, 0.6204], ["O", 0.9547, 0.6745, 0.7707], ["O", 0.3226, 0.252, 0.7328], ["Ga", 0.3644, 0.309, 0.773], ["O", 0.9986, 0.5241, 0.9659], ["O", 0.2375, 0.8913, 0.7287], ["O", 0.4522, 0.854, 0.7186], ["Si", 0.7069, 0.6684, 0.8814], ["Ga", 0.1729, 0.29, 0.7298], ["O", 0.0109, 0.2193, 0.92], ["Ga", 0.4672, 0.8399, 0.6414], ["O", 0.1296, 0.951, 0.6674], ["O", 0.6744, 0.8196, 0.9653], ["O", 0.203, 0.4336, 0.7065], ["O", 0.9955, 0.0001, 0.6187], ["O", 0.97, 0.4527, 0.8735], ["Ga", 0.8321, 0.453, 0.8506], ["O", 0.5156, 0.5076, 0.6199], ["O", 0.5452, 0.1951, 0.7334], ["Si", 0.2488, 0.8907, 0.846], ["O", 0.2475, 0.3958, 0.766], ["Ga", 0.5858, 0.3824, 0.8872], ["O", 0.8395, 0.8067, 0.6675], ["O", 0.7862, 0.9675, 0.9205], ["O", 0.8002, 0.3911, 0.7617], ["O", 0.1109, 0.9866, 0.7698], ["Si", 0.1674, 0.4519, 0.7886], ["Ga", 0.4717, 0.2856, 0.7069], ["Si", 0.9941, 0.6655, 0.9529], ["O", 0.6336, 0.737, 0.7184], ["O", 0.1898, 0.3387, 0.9651], ["Ga", 0.7677, 0.9897, 0.879], ["O", 0.1485, 0.342, 0.6182], ["Ga", 0.2596, 0.7877, 0.6983], ["O", 0.9973, 0.0538, 0.813], ["Si", 0.0084, 0.3498, 0.6301], ["O", 0.541, 0.5226, 0.8732], ["O", 0.8327, 0.1555, 0.9644], ["Si", 0.5725, 0.1088, 0.8552], ["Si", 0.6595, 0.7968, 0.9316], ["O", 0.4876, 0.2694, 0.9162], ["O", 0.732, 0.0339, 0.7795], ["O", 0.5008, 0.0204, 0.9631], ["Ga", 0.4326, 0.9901, 0.7418], ["O", 0.6465, 0.4543, 0.7216], ["O", 0.8532, 0.6682, 0.9662], ["Si", 0.9283, 0.5219, 0.7814], ["O", 0.5052, 0.7534, 0.9185], ["O", 0.6275, 0.5411, 0.6689], ["Ga", 0.5182, 0.1868, 0.9483], ["O", 0.0091, 0.1211, 0.6991], ["O", 0.6301, 0.1016, 0.8236], ["Ga", 0.9883, 0.943, 0.6909], ["O", 0.2843, 0.7896, 0.8256], ["O", 0.9173, 0.3116, 0.7113], ["O", 0.0402, 0.3068, 0.8058], ["O", 0.4991, 0.5001, 0.9658], ["O", 0.4889, 0.9978, 0.62], ["O", 0.7512, 0.8186, 0.8658], ["O", 0.1395, 0.8108, 0.9653], ["Ga", 0.056, 0.8259, 0.7478], ["O", 0.6468, 0.8194, 0.6194], ["O", 0.0032, 0.4894, 0.6173], ["O", 0.4053, 0.6743, 0.8585]]}, "structure_after_r2scan": {"lattice_angstrom": [[9.228, 5.328, 0.0], [-9.228, 5.328, 0.0], [0.0, 0.0, 46.885]], "sites_fractional": [["Si", 0.0009, 0.501, 0.583], ["Si", 0.1674, 0.8359, 0.5837], ["Si", 0.9993, 0.0013, 0.5848], ["Si", 0.1665, 0.3346, 0.5835], ["Si", 0.3343, 0.6681, 0.5857], ["Si", 0.3352, 0.1669, 0.5849], ["Si", 0.5007, 0.4997, 0.5843], ["Si", 0.6644, 0.8318, 0.5845], ["Si", 0.4992, 0.0002, 0.5851], ["Si", 0.6669, 0.3347, 0.5858], ["Si", 0.8337, 0.6682, 0.5833], ["Si", 0.8362, 0.1705, 0.5845], ["C", 0.168, 0.6688, 0.5715], ["C", 0.3345, 0.0013, 0.5711], ["C", 0.1681, 0.1675, 0.5718], ["C", 0.3347, 0.5015, 0.5717], ["C", 0.5002, 0.8348, 0.5713], ["C", 0.5, 0.3334, 0.5713], ["C", 0.6664, 0.6668, 0.5709], ["C", 0.8319, 0.0006, 0.572], ["C", 0.6669, 0.1675, 0.5724], ["C", 0.8333, 0.5009, 0.5714], ["C", 0.0002, 0.8345, 0.5706], ["C", 0.0006, 0.3343, 0.5694], ["Si", 0.1672, 0.6671, 0.531], ["Si", 0.3337, 0.0003, 0.5308], ["Si", 0.1671, 0.1667, 0.5311], ["Si", 0.3337, 0.5004, 0.5311], ["Si", 0.5, 0.8337, 0.5311], ["Si", 0.4998, 0.3331, 0.531], ["Si", 0.6664, 0.6666, 0.5307], ["Si", 0.8328, 0.0001, 0.5312], ["Si", 0.6666, 0.1667, 0.5314], ["Si", 0.833, 0.4999, 0.5309], ["Si", 1.0, 0.8334, 0.5306], ["Si", 0.9999, 0.3332, 0.5302], ["C", 0.1667, 0.5, 0.5175], ["C", 0.3333, 0.8333, 0.5175], ["C", 0.1667, 1.0, 0.5175], ["C", 0.3333, 0.3333, 0.5175], ["C", 0.5, 0.6667, 0.5175], ["C", 0.5, 0.1667, 0.5175], ["C", 0.6667, 0.5, 0.5175], ["C", 0.8333, 0.8333, 0.5175], ["C", 0.6667, 1.0, 0.5175], ["C", 0.8333, 0.3333, 0.5175], ["C", 0.0, 0.6667, 0.5175], ["C", 0.0, 0.1667, 0.5175], ["Si", 0.1667, 0.5, 0.4771], ["Si", 0.3333, 0.8333, 0.4771], ["Si", 0.1667, 1.0, 0.4771], ["Si", 0.3333, 0.3333, 0.4771], ["Si", 0.5, 0.6667, 0.4771], ["Si", 0.5, 0.1667, 0.4771], ["Si", 0.6667, 0.5, 0.4771], ["Si", 0.8333, 0.8333, 0.4771], ["Si", 0.6667, 1.0, 0.4771], ["Si", 0.8333, 0.3333, 0.4771], ["Si", 0.0, 0.6667, 0.4771], ["Si", 0.0, 0.1667, 0.4771], ["C", 0.1667, 0.6667, 0.4636], ["C", 0.3333, 0.0, 0.4636], ["C", 0.1667, 0.1667, 0.4636], ["C", 0.3333, 0.5, 0.4636], ["C", 0.5, 0.8333, 0.4636], ["C", 0.5, 0.3333, 0.4636], ["C", 0.6667, 0.6667, 0.4636], ["C", 0.8333, 0.0, 0.4636], ["C", 0.6667, 0.1667, 0.4636], ["C", 0.8333, 0.5, 0.4636], ["C", 0.0, 0.8333, 0.4636], ["C", 0.0, 0.3333, 0.4636], ["Si", 0.1667, 0.6667, 0.4234], ["Si", 0.3333, 0.0, 0.4234], ["Si", 0.1667, 0.1667, 0.4234], ["Si", 0.3333, 0.5, 0.4234], ["Si", 0.5, 0.8333, 0.4234], ["Si", 0.5, 0.3333, 0.4234], ["Si", 0.6667, 0.6667, 0.4234], ["Si", 0.8333, 0.0, 0.4234], ["Si", 0.6667, 0.1667, 0.4234], ["Si", 0.8333, 0.5, 0.4234], ["Si", 0.0, 0.8333, 0.4234], ["Si", 0.0, 0.3333, 0.4234], ["C", 1.0, 0.5, 0.4101], ["C", 0.1667, 0.8333, 0.4101], ["C", 0.0, 0.0, 0.4101], ["C", 0.1667, 0.3333, 0.4101], ["C", 0.3333, 0.6667, 0.4101], ["C", 0.3333, 0.1667, 0.4101], ["C", 0.5, 0.5, 0.4101], ["C", 0.6667, 0.8333, 0.4101], ["C", 0.5, 1.0, 0.4101], ["C", 0.6667, 0.3333, 0.4101], ["C", 0.8333, 0.6667, 0.4101], ["C", 0.8333, 0.1667, 0.4101], ["Si", 1.0, 0.5, 0.3697], ["Si", 0.1667, 0.8333, 0.3697], ["Si", 0.0, 0.0, 0.3697], ["Si", 0.1667, 0.3333, 0.3697], ["Si", 0.3333, 0.6667, 0.3697], ["Si", 0.3333, 0.1667, 0.3697], ["Si", 0.5, 0.5, 0.3697], ["Si", 0.6667, 0.8333, 0.3697], ["Si", 0.5, 1.0, 0.3697], ["Si", 0.6667, 0.3333, 0.3697], ["Si", 0.8333, 0.6667, 0.3697], ["Si", 0.8333, 0.1667, 0.3697], ["C", 0.1667, 0.6667, 0.3562], ["C", 0.3333, 0.0, 0.3562], ["C", 0.1667, 0.1667, 0.3562], ["C", 0.3333, 0.5, 0.3562], ["C", 0.5, 0.8333, 0.3562], ["C", 0.5, 0.3333, 0.3562], ["C", 0.6667, 0.6667, 0.3562], ["C", 0.8333, 0.0, 0.3562], ["C", 0.6667, 0.1667, 0.3562], ["C", 0.8333, 0.5, 0.3562], ["C", 0.0, 0.8333, 0.3562], ["C", 0.0, 0.3333, 0.3562], ["H", 0.1667, 0.6667, 0.3334], ["H", 0.3333, 0.0, 0.3334], ["H", 0.1667, 0.1667, 0.3334], ["H", 0.3333, 0.5, 0.3334], ["H", 0.5, 0.8333, 0.3334], ["H", 0.5, 0.3333, 0.3334], ["H", 0.6667, 0.6667, 0.3334], ["H", 0.8333, 0.0, 0.3334], ["H", 0.6667, 0.1667, 0.3334], ["H", 0.8333, 0.5, 0.3334], ["H", 0.0, 0.8333, 0.3334], ["H", 0.0, 0.3333, 0.3334], ["Si", 0.999, 0.5002, 0.0006], ["Si", 0.1632, 0.8298, 0.0001], ["Si", 0.9968, 0.0009, 0.9992], ["Si", 0.1692, 0.3346, 0.0], ["Si", 0.3293, 0.6632, 0.0], ["Si", 0.3333, 0.1653, 0.0008], ["Si", 0.4993, 0.4987, 0.0006], ["Si", 0.6651, 0.8272, 0.0003], ["Si", 0.4998, 0.9994, 0.9984], ["Si", 0.668, 0.3337, 0.0001], ["Si", 0.8337, 0.6648, 0.0009], ["Si", 0.8303, 0.1624, 0.9995], ["C", 0.1656, 0.6659, 0.0142], ["C", 0.3318, 0.9974, 0.0124], ["C", 0.1656, 0.1649, 0.0129], ["C", 0.3333, 0.5, 0.0141], ["C", 0.4994, 0.8321, 0.0119], ["C", 0.4994, 0.3317, 0.0138], ["C", 0.6668, 0.6637, 0.0136], ["C", 0.8304, 0.9969, 0.0133], ["C", 0.6664, 0.1649, 0.013], ["C", 0.8326, 0.4986, 0.0142], ["C", 0.9991, 0.8358, 0.0131], ["C", 0.9988, 0.3314, 0.012], ["Si", 0.1664, 0.6665, 0.0539], ["Si", 0.333, 0.9993, 0.0533], ["Si", 0.1665, 0.166, 0.0535], ["Si", 0.3332, 0.5, 0.0538], ["Si", 0.5, 0.8335, 0.0531], ["Si", 0.4999, 0.3331, 0.0538], ["Si", 0.6667, 0.6659, 0.0538], ["Si", 0.8326, 0.9992, 0.0536], ["Si", 0.6667, 0.1661, 0.0533], ["Si", 0.8329, 0.4995, 0.0539], ["Si", 0.9999, 0.8343, 0.0535], ["Si", 0.9997, 0.3332, 0.0532], ["C", 0.1667, 0.5, 0.067], ["C", 0.3333, 0.8333, 0.067], ["C", 0.1667, 1.0, 0.067], ["C", 0.3333, 0.3333, 0.067], ["C", 0.5, 0.6667, 0.067], ["C", 0.5, 0.1667, 0.067], ["C", 0.6667, 0.5, 0.067], ["C", 0.8333, 0.8333, 0.067], ["C", 0.6667, 1.0, 0.067], ["C", 0.8333, 0.3333, 0.067], ["C", 0.0, 0.6667, 0.067], ["C", 0.0, 0.1667, 0.067], ["Si", 0.1667, 0.5, 0.1074], ["Si", 0.3333, 0.8333, 0.1074], ["Si", 0.1667, 1.0, 0.1074], ["Si", 0.3333, 0.3333, 0.1074], ["Si", 0.5, 0.6667, 0.1074], ["Si", 0.5, 0.1667, 0.1074], ["Si", 0.6667, 0.5, 0.1074], ["Si", 0.8333, 0.8333, 0.1074], ["Si", 0.6667, 1.0, 0.1074], ["Si", 0.8333, 0.3333, 0.1074], ["Si", 0.0, 0.6667, 0.1074], ["Si", 0.0, 0.1667, 0.1074], ["C", 0.1667, 0.6667, 0.1209], ["C", 0.3333, 0.0, 0.1209], ["C", 0.1667, 0.1667, 0.1209], ["C", 0.3333, 0.5, 0.1209], ["C", 0.5, 0.8333, 0.1209], ["C", 0.5, 0.3333, 0.1209], ["C", 0.6667, 0.6667, 0.1209], ["C", 0.8333, 0.0, 0.1209], ["C", 0.6667, 0.1667, 0.1209], ["C", 0.8333, 0.5, 0.1209], ["C", 0.0, 0.8333, 0.1209], ["C", 0.0, 0.3333, 0.1209], ["Si", 0.1667, 0.6667, 0.1611], ["Si", 0.3333, 0.0, 0.1611], ["Si", 0.1667, 0.1667, 0.1611], ["Si", 0.3333, 0.5, 0.1611], ["Si", 0.5, 0.8333, 0.1611], ["Si", 0.5, 0.3333, 0.1611], ["Si", 0.6667, 0.6667, 0.1611], ["Si", 0.8333, 0.0, 0.1611], ["Si", 0.6667, 0.1667, 0.1611], ["Si", 0.8333, 0.5, 0.1611], ["Si", 0.0, 0.8333, 0.1611], ["Si", 0.0, 0.3333, 0.1611], ["C", 1.0, 0.5, 0.1744], ["C", 0.1667, 0.8333, 0.1744], ["C", 0.0, 0.0, 0.1744], ["C", 0.1667, 0.3333, 0.1744], ["C", 0.3333, 0.6667, 0.1744], ["C", 0.3333, 0.1667, 0.1744], ["C", 0.5, 0.5, 0.1744], ["C", 0.6667, 0.8333, 0.1744], ["C", 0.5, 1.0, 0.1744], ["C", 0.6667, 0.3333, 0.1744], ["C", 0.8333, 0.6667, 0.1744], ["C", 0.8333, 0.1667, 0.1744], ["Si", 1.0, 0.5, 0.2148], ["Si", 0.1667, 0.8333, 0.2148], ["Si", 0.0, 0.0, 0.2148], ["Si", 0.1667, 0.3333, 0.2148], ["Si", 0.3333, 0.6667, 0.2148], ["Si", 0.3333, 0.1667, 0.2148], ["Si", 0.5, 0.5, 0.2148], ["Si", 0.6667, 0.8333, 0.2148], ["Si", 0.5, 1.0, 0.2148], ["Si", 0.6667, 0.3333, 0.2148], ["Si", 0.8333, 0.6667, 0.2148], ["Si", 0.8333, 0.1667, 0.2148], ["C", 0.1667, 0.6667, 0.2283], ["C", 0.3333, 0.0, 0.2283], ["C", 0.1667, 0.1667, 0.2283], ["C", 0.3333, 0.5, 0.2283], ["C", 0.5, 0.8333, 0.2283], ["C", 0.5, 0.3333, 0.2283], ["C", 0.6667, 0.6667, 0.2283], ["C", 0.8333, 0.0, 0.2283], ["C", 0.6667, 0.1667, 0.2283], ["C", 0.8333, 0.5, 0.2283], ["C", 0.0, 0.8333, 0.2283], ["C", 0.0, 0.3333, 0.2283], ["H", 0.1667, 0.6667, 0.2511], ["H", 0.3333, 0.0, 0.2511], ["H", 0.1667, 0.1667, 0.2511], ["H", 0.3333, 0.5, 0.2511], ["H", 0.5, 0.8333, 0.2511], ["H", 0.5, 0.3333, 0.2511], ["H", 0.6667, 0.6667, 0.2511], ["H", 0.8333, 0.0, 0.2511], ["H", 0.6667, 0.1667, 0.2511], ["H", 0.8333, 0.5, 0.2511], ["H", 0.0, 0.8333, 0.2511], ["H", 0.0, 0.3333, 0.2511], ["O", 0.1651, 0.8509, 0.619], ["Si", 0.8947, 0.1265, 0.7174], ["O", 0.9188, 0.1351, 0.8651], ["O", 0.9885, 0.6554, 0.9193], ["O", 0.932, 0.7699, 0.7176], ["O", 0.562, 0.3566, 0.774], ["O", 0.6263, 0.0116, 0.8783], ["O", 0.11, 0.5878, 0.7], ["O", 0.446, 0.2053, 0.6701], ["O", 0.5349, 0.7917, 0.8111], ["O", 0.4741, 0.9597, 0.7785], ["O", 0.7149, 0.6745, 0.9165], ["O", 0.0819, 0.484, 0.7732], ["Ga", 0.3611, 0.4872, 0.8793], ["O", 0.3017, 0.527, 0.8086], ["Si", 0.9104, 0.0854, 0.9435], ["O", 0.6463, 0.2634, 0.8585], ["O", 0.8625, 0.1975, 0.6194], ["Ga", 0.3166, 0.0046, 0.6446], ["O", 0.5653, 0.794, 0.671], ["O", 0.3462, 0.4273, 0.9166], ["Si", 0.3831, 0.6789, 0.8265], ["O", 0.1595, 0.7729, 0.8711], ["O", 0.6636, 0.3388, 0.6203], ["Ga", 0.5256, 0.3493, 0.641], ["Si", 0.6539, 0.3362, 0.7491], ["Ga", 0.6722, 0.6754, 0.6409], ["O", 0.7815, 0.5401, 0.8746], ["O", 0.8342, 0.6822, 0.619], ["O", 0.4019, 0.007, 0.8522], ["O", 0.8912, 0.4628, 0.814], ["Ga", 0.0852, 0.616, 0.8934], ["Ga", 0.048, 0.3234, 0.8912], ["O", 0.352, 0.1684, 0.6205], ["Ga", 0.733, 0.633, 0.7001], ["O", 0.7339, 0.9968, 0.7122], ["O", 0.1919, 0.3273, 0.8647], ["Si", 0.6001, 0.829, 0.7044], ["O", 0.9829, 0.1508, 0.7485], ["Ga", 0.9979, 0.8436, 0.6365], ["O", 0.3454, 0.1744, 0.9644], ["Si", 0.5954, 0.9532, 0.798], ["O", 0.6662, 0.3308, 0.9656], ["Ga", 0.9287, 0.0977, 0.7856], ["O", 0.285, 0.1692, 0.8022], ["O", 0.024, 0.3652, 0.6636], ["Si", 0.0701, 0.4211, 0.6954], ["Ga", 0.3404, 0.3337, 0.9495], ["O", 0.1569, 0.9036, 0.824], ["Si", 0.1445, 0.0083, 0.8015], ["O", 0.1884, 0.5278, 0.905], ["Ga", 0.0645, 0.1911, 0.84], ["O", 0.3142, 0.6585, 0.9658], ["O", 0.9854, 0.0153, 0.9635], ["Ga", 0.3331, 0.5854, 0.9337], ["O", 0.353, 0.8735, 0.6666], ["O", 0.3403, 0.674, 0.6203], ["O", 0.9683, 0.6498, 0.7709], ["O", 0.3277, 0.2235, 0.7315], ["Ga", 0.3709, 0.2804, 0.7715], ["O", 0.9966, 0.5202, 0.9659], ["O", 0.2438, 0.8706, 0.7294], ["O", 0.4572, 0.8316, 0.7186], ["Si", 0.7082, 0.6448, 0.8824], ["Ga", 0.1761, 0.259, 0.7284], ["O", 0.0088, 0.2004, 0.92], ["Ga", 0.4736, 0.8288, 0.6407], ["O", 0.135, 0.9394, 0.667], ["O", 0.6723, 0.8098, 0.9656], ["O", 0.2064, 0.4073, 0.7064], ["O", 0.9955, 0.9943, 0.6192], ["O", 0.9665, 0.4302, 0.8748], ["Ga", 0.8344, 0.4279, 0.8501], ["O", 0.5153, 0.5007, 0.6199], ["O", 0.5514, 0.1702, 0.7331], ["Si", 0.2517, 0.8581, 0.8441], ["O", 0.2494, 0.3615, 0.7654], ["Ga", 0.5939, 0.3582, 0.8865], ["O", 0.8405, 0.7923, 0.668], ["O", 0.7861, 0.9484, 0.9209], ["O", 0.8068, 0.3675, 0.7612], ["O", 0.0986, 0.9575, 0.7692], ["Si", 0.1731, 0.4203, 0.7881], ["Ga", 0.4802, 0.2622, 0.7059], ["Si", 0.9942, 0.6624, 0.953], ["O", 0.6371, 0.7136, 0.7181], ["O", 0.1828, 0.3349, 0.9654], ["Ga", 0.769, 0.966, 0.8798], ["O", 0.1487, 0.3384, 0.6182], ["Ga", 0.2663, 0.7686, 0.6982], ["O", 0.0093, 0.0317, 0.8142], ["Si", 0.0082, 0.3448, 0.6301], ["O", 0.5428, 0.4974, 0.8744], ["O", 0.8299, 0.1451, 0.9641], ["Si", 0.5765, 0.0821, 0.8541], ["Si", 0.6595, 0.7771, 0.9323], ["O", 0.4959, 0.236, 0.9133], ["O", 0.7407, 0.9972, 0.7802], ["O", 0.4986, 0.0111, 0.9636], ["Ga", 0.4391, 0.9664, 0.742], ["O", 0.6537, 0.4291, 0.7203], ["O", 0.8534, 0.6652, 0.9661], ["Si", 0.9365, 0.4946, 0.7809], ["O", 0.5057, 0.7297, 0.9182], ["O", 0.6273, 0.5247, 0.6681], ["Ga", 0.518, 0.1755, 0.9482], ["O", 0.0169, 0.0993, 0.7006], ["O", 0.6417, 0.0727, 0.8234], ["Ga", 0.9935, 0.9203, 0.6911], ["O", 0.2825, 0.7523, 0.8241], ["O", 0.9226, 0.2884, 0.7117], ["O", 0.0464, 0.2782, 0.806], ["O", 0.4928, 0.4954, 0.9658], ["O", 0.4843, 0.9893, 0.6207], ["O", 0.7528, 0.7943, 0.8664], ["O", 0.1383, 0.8078, 0.9653], ["Ga", 0.059, 0.7994, 0.7472], ["O", 0.6454, 0.8128, 0.6198], ["O", 0.0031, 0.4851, 0.6177], ["O", 0.4042, 0.6447, 0.8584]]}, "definitions": "The barrier for holes is the channel's valence edge less the insulator's, and that for electrons is the insulator's conduction edge less the channel's. By our own rule, the glass's valence edge passes over one filled level for every 20 anions, which in oxides usually puts it 0.2 to 0.7 eV under the highest, and with nitrogen can put it further. Its conduction edge passes over up to as many empty levels that are spread over fewer than ten atoms.", "run_times": ["r²SCAN and HSE06 on the channel's crystal (8 atoms): 8 s on 16 vCPUs (Intel Xeon).", "melt, quench and vibrations of the glass with PET-MAD, 6 runs (116 atoms): 2,761 to 3,453 s each on 4 vCPUs (AMD EPYC).", "r²SCAN relaxation of the glass in the DFT code, 6 runs (116 atoms): 217 to 787 s each on 16 vCPUs (AMD EPYC, Intel Xeon).", "levels of the glass in the DFT code, once with HSE06 and twice with dielectric-dependent PBE0, 6 runs (116 atoms): 516 to 884 s each on 16 vCPUs (AMD EPYC, Intel Xeon).", "melt and quench of the insulator on the channel with PET-MAD, 10 runs (288 atoms): 755 to 1,846 s each on 16 vCPUs (AMD EPYC, Intel Xeon).", "r²SCAN relaxation of the stack in the DFT code, 10 runs (384 atoms): 167 to 517 s each on 16 vCPUs (AMD EPYC, Intel Xeon)."]}